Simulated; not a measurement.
{"film": "amorphous In–Ga–Zn oxide (In:Ga:Zn = 4:1:1)", "defect": "one added H", "method": "Plane-wave PAW DFT in VASP 6.6.1, with the potentials In_d, Ga_d_GW, Zn, O and H, at 450 eV, in a periodic amorphous cell of about 72 metal atoms, made self-consistent at the one k-point (¼, ¼, ¼). Each run begins with a rough one in PBEsol, which in a charged cell gives a BRMIX warning, as it starts from neutral atoms. Every run is a single point at a structure that r²SCAN relaxed in our DFT code, in a cell that a learned potential had quenched. A defect's structure is a minimum from a search about one site. It needn't be the lowest there, nor its charge the stable one. The cell has one defect for about 100 O, and a uniform background cancels any charge. Its O are matched to the perfect film's by the least movement, which also names any vacant site, and a distance from the defect is from the nearest of that site and its H. r²SCAN and LAK are meta-GGAs, and HSE06 is a screened hybrid. A quadrupole coupling, as NMR sees it, is C_Q = eQV_zz/h, where V_zz is the largest principal value in size of the electric field gradient at the nucleus, with the atoms at rest and no spin. η is that tensor's asymmetry, from 0 to 1, and near 1 the sign of C_Q means little. Q is 2.85783 for ²H, −25.58 for ¹⁷O, 772 for ¹¹⁵In, 107 for ⁷¹Ga and 122 for ⁶⁷Zn, in mb (Pyykkö, Mol. Phys. 116, 1328, 2018), the last good to 8%. The cores are frozen, so their polarisation is left out. The atoms described are any H, any hydroxyl's O, the nearest metal to any H on metal and, where electrons are trapped, the nearby metal or pair of metals whose spheres gain most s electrons in r²SCAN. Beside an H, those must also match the metals that hold the electrons in our DFT code. If that leaves no O or no metal, the most changed one is added, which is that within 4 Å whose 1s level the defect moves most, up or down. In, Ga and Zn count as bonded to O within 2.65, 2.35 and 2.5 Å, and to H within 2.45, 2.2 and 2.25, and H to O within 1.3.", "film's_making": "The film is modelled by 7 cubic, periodic and stoichiometric cells of 174 atoms, with no surface and no hydrogen of their own. A learned potential cooled each from a melt, at 10 K/ps from 1,900 to 700 K, at no pressure. 1 more of this film's cells was dropped for beginning to crystallise. r²SCAN relaxed the cells to zero pressure, though a cube keeps a shear stress of about 1 GPa, and aged them: it put a vacancy (neutral, and +2) or a proton at each O, or a hydride beside each metal atom, relaxed, undid that and relaxed again, and kept any form that was over 0.04 eV lower with no O–O or metal–metal bond. A wider search can still find lower ones. A sputtered or ALD film isn't made so, and its structure may differ.", "known_errors": "Against PySCF's r²SCAN with all electrons in 11 small molecules, the gradients at In, Ga and Zn were on average 10 to 12% too small with the usual potentials, and 2 to 4% with semicore ones, which free the next s and p shells. With either they were about 4% too small at O, and 3% too large at H. In four cells of amorphous InGaZnO₄, semicore potentials raised In's by 10%, Ga's by 9% and Zn's by 4%. No value here is corrected for that. In five defects' cells with the usual potentials, a cutoff of 600 eV or four k-points moved an element's in r²SCAN by under 1% on average. No larger cell was tried, and no second code has repeated a film.", "lab_check": "Against seven measured couplings of Zn, Ga and O in crystalline oxides and hydroxides, r²SCAN's median miss was 20%, which misses our bar of 15%, LAK's 20% and HSE06's 18%. r²SCAN's were 20 to 26% too small at three Ga, 43% at the one Zn, and up to 17% too large at three O. With semicore potentials, which we tried afterwards, its median miss was 18%. We found none at In or H, or in a film.", "series": "Quadrupole couplings: added H atoms in amorphous In–Ga–Zn oxide (In:Ga:Zn = 4:1:1)", "cell": {"name": "cell 6, site 143", "atoms_with_no_defect": "In48 Ga12 Zn12 O102", "side_Å": 13.17, "film's_density_g/cm³": 6.37}, "charge": "+1", "hydrogen_is": "a hydroxyl", "atoms_within_4_Å_of_the_defect_or_described_below,_by_their_numbers_in_this_cell,_xyz_in_Å": "H 174: 0.00 0.00 0.00; O 94: -0.03 0.10 -0.98; O 167: -0.21 0.06 1.82; Ga 59: 0.54 1.73 1.85; In 36: -2.11 -0.54 -1.41; O 79: -0.20 2.69 0.46; In 1: 1.80 0.00 -2.13; O 103: -2.71 -1.13 0.55; In 41: 0.20 2.51 -1.66; O 87: -2.56 1.43 -1.01; O 160: 0.03 -2.96 0.99; O 90: 2.37 1.32 1.85; O 132: 2.39 1.88 -1.28; In 13: 0.45 -1.88 2.72; In 8: -2.22 -0.11 2.50; O 143: 3.33 -0.90 -0.84; O 144: 1.35 -1.85 -2.94; O 81: 0.56 1.28 -3.48; In 31: -2.03 -3.05 1.07; O 123: -1.75 -3.16 -1.26; In 44: 3.77 1.02 0.22; O 82: -1.55 -1.28 -3.37; O 162: 2.56 -2.09 2.20", "about_this_form": ["This form is a minimum in r²SCAN, but not in HSE06. Relaxing it in HSE06 in our DFT code led to another structure, with a move of 0.6 Å. All values here, HSE06's included, are at r²SCAN's structure.", "The film doesn't go back once this defect is undone, so its changes include a lasting rearrangement."], "nuclei": [{"nucleus": "²H of atom 174", "is": "a hydroxyl's H", "neighbours_(and_how_many_O_each_metal_has)": "nearest O at 0.988 and 1.83 Å; its O has In at 2.16 Å (6 O), In at 2.23 Å (5 O), In at 2.51 Å (6 O)", "C_Q_MHz": {"r²SCAN": 0.226, "LAK": 0.225, "HSE06": 0.227}, "η": {"r²SCAN": 0.07, "LAK": 0.07, "HSE06": 0.07}}, {"nucleus": "¹⁷O of atom 94", "is": "a hydroxyl's O", "neighbours_(and_how_many_O_each_metal_has)": "In at 2.16 Å (6 O), In at 2.23 Å (5 O), In at 2.51 Å (6 O); H at 0.988 Å", "from_the_defect_Å": 0.99, "in_the_perfect_film": "Ga at 1.92 Å (4 O), In at 2.13 Å (6 O), In at 2.30 Å (6 O), In at 2.34 Å (6 O)", "moved_from_there_Å": 0.41, "in_the_perfect_film_in_r²SCAN": {"C_Q_MHz": 1.81, "η": 0.99}, "C_Q_MHz": {"r²SCAN": -4.89, "LAK": -5.11, "HSE06": -4.93}, "η": {"r²SCAN": 0.87, "LAK": 0.76, "HSE06": 0.9}}, {"nucleus": "⁷¹Ga of atom 59", "is": "the most changed metal within 4 Å", "neighbours": "O at 1.82, 1.85, 1.88 and 1.90 Å; nearest metal Zn at 2.90 Å", "from_the_defect_Å": 2.59, "in_the_perfect_film": "O at 1.79, 1.85, 1.89 and 1.92 Å; nearest metal In at 3.05 Å", "moved_from_there_Å": 1.14, "in_the_perfect_film_in_r²SCAN": {"C_Q_MHz": -19.3, "η": 1.0}, "C_Q_MHz": {"r²SCAN": 20.6, "LAK": 20.6, "HSE06": 21.3}, "η": {"r²SCAN": 0.39, "LAK": 0.39, "HSE06": 0.4}}], "other_atoms_within_4_Å": {"columns": "the atom (and its neighbours), its distance from the defect in Å, C_Q in MHz in the perfect film in r²SCAN, the same here in r²SCAN, LAK and HSE06, and η here in r²SCAN", "rows": ["O 167 (In2Ga) 1.83 5.28 -3.74 -3.55 -3.86 0.93", "In 36 (5 O, was 6 O) 2.60 -361 -126 -125 -134 0.17", "O 79 (InGa2) 2.74 5.87 6.80 6.41 7.01 0.24", "In 1 (6 O) 2.79 -124 -162 -162 -169 0.50", "O 103 (In4) 2.99 2.27 2.78 2.61 2.92 0.72", "In 41 (6 O) 3.02 -143 159 158 168 0.57", "O 87 (In3) 3.10 4.75 4.13 3.86 4.35 0.18", "O 160 (In2Zn) 3.12 5.47 4.37 3.98 4.63 0.73", "O 90 (In3Ga) 3.29 -3.16 -2.48 -2.37 -2.56 0.53", "O 132 (In5) 3.30 1.23 1.59 1.45 1.72 0.70", "In 13 (6 O) 3.34 95 103 101 109 0.82", "In 8 (5 O) 3.35 -291 -330 -327 -352 0.08", "O 143 (In3Zn2) 3.55 -2.26 2.47 2.21 2.70 0.88", "O 144 (In3Zn) 3.73 -2.24 -2.55 -2.36 -2.74 0.34", "O 81 (In4) 3.75 -2.73 -3.23 -2.99 -3.47 0.05", "In 31 (6 O) 3.82 218 274 271 288 0.42", "O 123 (In2Ga, was In3) 3.83 5.24 4.77 4.55 4.95 0.77", "In 44 (6 O) 3.91 104 116 113 122 0.07", "O 82 (In3) 3.92 3.03 -3.20 -2.97 -3.40 0.86", "O 162 (In4) 3.97 2.22 2.28 2.06 2.47 0.69"]}, "run_times": ["r²SCAN ground state, with core levels and field gradients, in VASP, 2 runs (174 to 175 atoms): 702 to 996 s each on 16 vCPUs (AMD EPYC).", "LAK ground state, with core levels and field gradients, in VASP (175 atoms): 932 s on 16 vCPUs (AMD EPYC).", "HSE06 ground state, with core levels and field gradients, in VASP (175 atoms): 4,488 s on 16 vCPUs (AMD EPYC)."]}